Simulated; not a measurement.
{"formula": "Gd2O3", "space_group": "Ia-3", "property": "a calculation that gave no result", "of": {"calculation": "a search for hops in a learned potential", "settings": {"ion": "O", "by": "interstitial"}}, "method": {"name": "a search for hops in a learned potential, for the crystal as relaxed in r²SCAN", "program": "UPET 0.3.1, and the DFT code"}, "notes": ["The remaining notes are on the crystal's structure and ground state.", "The gap in r²SCAN is typically 20 to 30% too narrow, by our tests.", "r²SCAN can choose the wrong magnetic order, or give one to a crystal that really has none."], "caution": "The crystal's structure or ground state is in some doubt; see the notes after the results.", "structure": {"cell": {"a": 10.801}, "sites": [["Gd", "8a", 0, 0, 0], ["Gd", "24d", 0.2813, 0, 0.25], ["O", "48e", 0.0993, 0.1408, 0.6292]], "relaxed_in": "r²SCAN", "starting_structure": "a measured one from the Crystallography Open Database"}, "ground_state": {"method": "r²SCAN", "program": "dft", "energy_above_hull_meV_per_atom": 0, "magnetic_order": "ferrimagnetic", "kind_of_order_is_decided_in_this_method": false}, "notes_on_the_results": {"notes": ["No barrier is given for interstitial O, since the search in the learned potential failed to reach the saddle of a hop that may decide the barrier. So DFT had no sound path to calculate. The search ran in the learned potential PET-OMat, in a supercell of 80 atoms that repeats every 10.8 Å, with the crystal's lattice held. The interstitial and its saddles were then relaxed again in a cell of 320 atoms (18.7 Å), whose energies are given. The potential has no notion of charge. The interstitial is at (0.14, 0.14, 0.14), with 4 Gd at 2.27 Å and 6 O at 2.66 to 2.72 Å. Energies are counted from the interstitial's lowest form. The lowest hops are one of 4.27 Å along ⟨111⟩, with its saddle at 1.34 eV; one in which 2 atoms move together, by 3.82 and 2.54 Å, at 1.41 eV; one in which 2 atoms move together, by 2.54 and 2.44 Å, at 2.56 eV (1.88 in the smaller cell); one of 3.83 Å, at 2.87 eV (2.18 in the smaller cell); one in which 2 atoms move together, by 4.16 and 2.45 Å, at 3.31 eV. Of 10 candidate hops, 6 were followed to a saddle. As the potential relaxes them, without DFT, the hops that it followed to a saddle cross the crystal in all three directions at 1.41 eV, which is at best an upper limit. That figure doesn't count as a value. Halfway along, and roughly relaxed by the potential in the smaller cell, 2 hops whose saddles weren't reached lie at 0.57 eV and 1.52 eV. The search broke down there, so that is no result. Their bands had their highest images at 7.90 eV and 13.52 eV when given up, which is no result either. Every barrier, place, length and energy here, but the perfect crystal's, comes from structures that the learned potential relaxed and DFT didn't. Fixed settings of the search for hops, unless a run says otherwise: BFGS relaxes the defect's forms to 0.015 eV/Å or for 150 steps, whichever comes first. A band starts with 5 to 9 images between its ends, and has springs of 1 eV/Å² and the improved tangent. FIRE moves it to 0.3 eV/Å or for 25 steps, and then, with its top image climbing and looser limits for the others, to 0.04 eV/Å or for 80 steps. A band that passes a resting place is split there. A top image that hasn't settled is then moved on its own, by BFGS. A hop is given up if its ends relax to other places, if over 0.12 eV/Å is left on its top image, or if an atom jumps over 2.2 Å between images. In a larger cell BFGS relaxes each form and saddle to 0.01 eV/Å or for 110 steps, with a saddle kept from moving along its band. Any band still running 120 minutes into the search is stopped, and so is any relaxation at 180 minutes. Within one search, any second potential only recalculates the energies, with no atom moved, and its figures aren't given here.", "The remaining notes are on the crystal's structure and ground state.", "The magnetic order is undecided, since the lowest states are too close to rank with confidence. Its opposed Gd moments are equal, as in an antiferromagnet, and it counts as ferrimagnetic only because no symmetry relates their sites."]}, "run_times": {"this_calculation": ["The learned potential PET-OMat, relaxations and nudged elastic bands for an interstitial's hops (81 atoms, at least 6 paths, minima and saddles relaxed again with 321 atoms): 19 min on 16 vCPUs (Intel Xeon)."]}}